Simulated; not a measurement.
{"formula": "KCoZrS3", "space_group": "Cmcm", "property": "effective masses", "method": {"name": "r²SCAN without spin–orbit coupling or phonons, as the bare bands' conductivity masses, averaged over each edge's carriers at 300 K", "program": "The DFT code and BoltzTraP2 26.3.1", "known_error": "We have no test on magnets, whose masses depend strongly on the functional."}, "notes": ["A carrier's mass is the harmonic mean over directions.", "The distance to the next band is the least at one k-point, among the states within 0.1 eV of the edge.", "The moments are held in their order, which a real crystal may have lost at 300 K. Another order, even of nearly the same energy, can halve or double a heavy mass.", "Values are capped at 50 mₑ. A heavier mass is only rough, and the interpolation's noise can make it far too light.", "The remaining notes are on the crystal's structure and ground state.", "r²SCAN's large moments can open a gap in a chalcogenide or pnictide of Fe, Co or Ni that is really a metal, as FeSe is, though a real gap may also be over twice as wide.", "r²SCAN can choose the wrong magnetic order, or give one to a crystal that really has none."], "caution": "Some of these results are doubtful; see the notes after them.", "values": {"electron_mass_mₑ": 1.1, "electron_masses_by_direction_mₑ": {"along a": 0.39, "along b": 8.0, "along c": 17}, "electron_density_of_states_mass_mₑ": 3.9, "effective_density_of_conduction_states_at_300_K_per_cm3": 1.9e+20, "distance_to_the_next_conduction_band_of_its_spin_eV": 0.0, "hole_mass_mₑ": 0.63, "hole_masses_by_direction_mₑ": {"along c": 0.27, "along a": 0.99, "along b": "over 50"}, "hole_density_of_states_mass_mₑ": 1.8, "effective_density_of_valence_states_at_300_K_per_cm3": 5.8e+19, "distance_to_the_next_valence_band_of_its_spin_eV": 0.08}, "structure": {"cell": {"a": 3.706, "b": 14.207, "c": 9.812}, "sites": [["K", "4c", 0, 0.2623, 0.25], ["Co", "4c", 0, 0.5409, 0.25], ["Zr", "4a", 0, 0, 0], ["S", "4c", 0, 0.9408, 0.25], ["S", "8f", 0, 0.3775, 0.5534]], "relaxed_in": "r²SCAN", "starting_structure": "a calculated one from the Alexandria database"}, "ground_state": {"method": "r²SCAN", "program": "dft", "energy_above_hull_meV_per_atom": 0, "magnetic_order": "antiferromagnetic"}, "notes_on_the_results": {"notes": ["Holes: 0.27 mₑ along c, 0.99 along a and 160 along b, with a harmonic mean of 0.63. Their density-of-states mass, with all bands and valleys, is 1.75 mₑ. At the edge's own wavevector, the next band of its spin lies 0.14 eV lower. Among the states within 0.1 eV of the edge, that vertical distance falls to about 0.08 eV.", "The gap of these bands, 0.50 eV, is well under HSE06's, 1.04, but HSE06 can overstate the gaps of such compounds, so either may be the nearer.", "The real crystal may be a metal, without these band edges.", "The magnetic cell is twice as large as the crystal's primitive cell. That folds the bands, so the next band can be the same one, brought from another wavevector."]}, "run_times": {"this_property": ["r²SCAN single point with band energies, 7 runs (24 atoms, 72 k-points, spin-polarised): from 52 s (bands at 1 k-point) to 3.0 min (bands at 262 k-points) on 16 vCPUs (Intel Xeon), summing to 14 min.", "BoltzTraP2, band interpolation and Boltzmann transport (24 atoms, 10 bands, 798 irreducible k-points): 26 s on 4 vCPUs (Intel Xeon).", "Together these used 3.8 vCPU-hours."]}}